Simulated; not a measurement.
{"formula": "Bi2O2Se", "space_group": "I4/mmm", "property": "point defect", "of": {"defect": "Se vacancy"}, "method": {"name": "r²SCAN supercell at one k-point, searched from several starting structures in PBEsol, corrected for its size, and set against HSE06's band edges, with the energies of the states that are stable or nearly so from a larger supercell of 120 atoms", "program": "VASP 6.6.1, with our DFT code for the band edges and the permittivity, and pydefect 0.10.1 for the correction", "known_error": "Seven anion vacancies' levels were 0.6 eV from measured ones on average; formation energies were 0.5 eV off for Schottky and Frenkel pairs, nearly all in halides, and a like calculation of neutral oxygen vacancies was 0.8 eV off; those tests had no larger supercell."}, "notes": ["The remaining notes are on the crystal's structure and ground state.", "Without spin–orbit coupling, the gap in r²SCAN of a compound of Pb, Bi or Po can be far wider than the real one, as it is in PbTe and Bi₂Te₃.", "With spin–orbit coupling a gap in r²SCAN is usually too narrow, so it needn't be nearer the real one than the gap without."], "caution": "Some of these results are doubtful; see the notes after them.", "structure": {"cell": {"a": 3.893, "c": 12.287}, "sites": [["Bi", "4e", 0, 0, 0.3524], ["O", "4d", 0, 0.5, 0.25], ["Se", "2a", 0, 0, 0]], "relaxed_in": "r²SCAN", "starting_structure": "a calculated one from the Materials Project"}, "values": {"host_band_gap_eV": 1.09, "stable_charges": [2, 1, 0], "further_charges_may_be_stable": true, "transition_levels": [{"charges": "+2/+1", "above_valence_band_eV": 1.09, "below_conduction_band_eV": 0.0, "kind": "shallow donor"}, {"charges": "+1/0", "above_valence_band_eV": 1.09, "below_conduction_band_eV": 0.0, "kind": "shallow donor"}], "formation_energy_with_fermi_level_at_valence_band_top_eV": {"+2": -1.37, "+1": -0.28, "0": 0.82}, "formation_energy_with_fermi_level_in_mid_gap_eV": -0.27, "growth_for_these_energies": {"favours_the_defect": "most", "chemical_potentials_from_elements_at_0_K_eV": {"Se": -0.96}, "in_equilibrium_with": ["elemental Bi", "solid Bi₂O₃ from the Materials Project"]}, "opposite_growth": {"chemical_potentials_from_elements_at_0_K_eV": {"Se": 0.0}, "in_equilibrium_with": ["elemental Se"], "adds_to_formation_energy_eV": 0.96}}, "ground_state": {"method": "r²SCAN", "program": "our DFT code", "energy_above_hull_meV_per_atom": 0, "magnetic_order": "none"}, "notes_on_the_results": {"notes": ["Charges from +2 to 0 were calculated, in a supercell of 60 atoms whose images lie 11.0 Å apart. There, at one mean-value k-point, away from Γ, VASP relaxed five defect structures with PBEsol, and then, with r²SCAN, the best at each charge that the defect held. A relaxation stops, often at its first step in the second functional, once it is predicted to gain under 4 meV more in the first or 8 meV in the second, and that gain is counted. One that runs out of steps may have up to 50 meV left. The size correction (after Kumagai and Oba) uses a static permittivity taken as 165 to over 200 by axis. In our DFT code's perturbation theory with r²SCAN a polar vibration is too near zero in frequency to fix the permittivity, and that vibration is taken as real and very soft.", "Aligned by the mean electrostatic potential, HSE06's valence-band top lies 0.26 eV below r²SCAN's, and its conduction-band bottom 0.03 eV above r²SCAN's, whose gap is 0.81 eV with the supercell's settings. These values leave out spin–orbit coupling, which narrows the ground state's gap by 0.26 eV. Unless it is said below, a deep level stays put while those edges move, so its depth changes by that edge's shift.", "With r²SCAN, VASP also relaxed the states that are stable or nearly so in a larger supercell, of 120 atoms whose images lie 14.0 Å apart, and corrected them likewise. That changed their energies by 0.00 eV at +2. The results include those changes, while the structures and any other state's energy are the first cell's. Counting from the valence-band top, the first cell alone gave (+2/+1) shallow, under 0.01 eV from the conduction-band bottom by a hydrogen-like model; (+1/0) shallow, under 0.01 eV from the conduction-band bottom by a hydrogen-like model.", "The level (+2/+1) is shallow: no deeper state of its electron was found by a search that began in PBEsol, and a hydrogen-like model with a calculated band mass of 0.19 free-electron masses binds it by under 0.01 eV. The level (+1/0) is shallow: no deeper state of its electron was found by a search that began in PBEsol, and a hydrogen-like model with a calculated band mass of 0.19 free-electron masses binds it by under 0.01 eV.", "At a charge of +2, its 8 nearest Bi (at first 3.30 Å away) move about 0.1 Å outwards, its 8 nearest O (at first 3.64 Å away) move by under 0.05 Å on average, and its 4 nearest Se (at first 3.89 Å away) move about 0.1 Å inwards.", "No run was made at a negative charge, since the search stops where PBEsol shows no level of the defect's own for more electrons, so such a state isn't ruled out.", "O₂ is taken as no richer than at 1000 K and 1 bar, and all else is at 0 K. With the Fermi level less than 0.68 eV above the valence-band top its energy is below zero, so it would form until it had pushed the Fermi level back."]}, "run_times": {"this_property": ["Our DFT code, r²SCAN single point, 2 runs (5 atoms): 5 s (100 k-points) and 5 s (400 k-points) on 4 vCPUs (AMD EPYC).", "Our DFT code, HSE06 single point with band energies (5 atoms, 147 k-points, bands at 4 k-points): 31 s on 16 vCPUs (AMD EPYC).", "Our DFT code, r²SCAN single point with band energies (5 atoms, 243 k-points, bands at 4 k-points): 6 s on 4 vCPUs (AMD EPYC).", "Our DFT code, r²SCAN DFPT Γ-point phonons, permittivity and Born charges with their ground state (5 atoms, 147 k-points, 1,176-point k-mesh for the density and further k-points of its own for the field's response): 49 s on 4 vCPUs (AMD EPYC).", "Our DFT code, r²SCAN DFPT Γ-point phonons with their ground state (5 atoms, 800 k-points): 22 s on 16 vCPUs (AMD EPYC).", "pydefect, finite-size charge corrections, 6 runs: 3 s each on 4 vCPUs (AMD EPYC), summing to 18 s.", "Its runs, timed or not, include those on the perfect crystal, and any on an element, but not those behind its hull of competing phases."]}}